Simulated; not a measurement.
{"formula": "Hf3TiO8", "space_group": "I-42m", "property": "point defect", "of": {"defect": "O vacancy", "site": ["O", "8i", 0.208, 0.208, 0.1572]}, "method": {"name": "r²SCAN supercell at one k-point, searched from several starting structures in PBEsol, corrected for its size, and set against HSE06's band edges", "program": "VASP 6.6.1, with our DFT code for the band edges and the permittivity, and pydefect 0.10.1 for the correction", "known_error": "Seven anion vacancies' levels were 0.6 eV from measured ones on average; formation energies were 0.5 eV off for Schottky and Frenkel pairs, nearly all in halides, and a like calculation of neutral oxygen vacancies was 0.8 eV off."}, "notes": ["Charges from +2 to −2 were calculated, in a supercell of 60 atoms whose images lie 9.5 Å apart. There, at one mean-value k-point, away from Γ, VASP relaxed eleven defect structures with PBEsol, and then, with r²SCAN, the best at each charge that the defect held. A relaxation stops, often at its first step in the second functional, once it is predicted to gain under 4 meV more in the first or 8 meV in the second, and that gain is counted. One that runs out of steps may have up to 50 meV left. The size correction (after Kumagai and Oba) uses a static permittivity of 17 to 56 by axis. Of two sites it is on the one that is lowest at a charge of +2, by 0.28 eV in PBEsol. Its other charges were started only there, and on another site its levels may differ.", "The remaining notes are on the crystal's structure and ground state.", "In a wide-gap oxide of Ti, V, Nb, Ta, Mo or W, the gap in r²SCAN is typically 0 to 15% below the measured edge of absorption, by our tests."], "caution": "Some of these results are doubtful; see the notes after them.", "structure": {"cell": {"a": 5.012, "c": 10.408}, "sites": [["Hf", "2a", 0, 0, 0], ["Hf", "4d", 0, 0.5, 0.25], ["Ti", "2b", 0, 0, 0.5], ["O", "8i", 0.208, 0.208, 0.1572], ["O", "8i", 0.2238, 0.2238, 0.4084]], "relaxed_in": "r²SCAN", "starting_structure": "an ordered model of a disordered alloy, made by putting other elements into a structure from the Materials Project or the Crystallography Open Database and relaxing it with the learned potential PET-OMat"}, "values": {"host_band_gap_eV": 5.16, "stable_charges": [2, 0, -1], "transition_levels": [{"charges": "+2/0", "above_valence_band_eV": 4.21, "below_conduction_band_eV": 0.95}, {"charges": "0/-1", "above_valence_band_eV": 4.35, "below_conduction_band_eV": 0.81}], "formation_energy_with_fermi_level_at_valence_band_top_eV": {"+2": -6.02, "+1": -1.69, "0": 2.4, "-1": 6.75}, "formation_energy_with_fermi_level_in_mid_gap_eV": -0.86, "growth_for_these_energies": {"favours_the_defect": "most", "chemical_potentials_from_elements_at_0_K_eV": {"O": -4.0}, "in_equilibrium_with": ["the phases into which the crystal would decompose, in its place", "solid HfO₂ from the Materials Project", "solid Ti₅O₉"]}, "opposite_growth": {"chemical_potentials_from_elements_at_0_K_eV": {"O": -1.1}, "in_equilibrium_with": ["the phases into which the crystal would decompose, in its place", "O₂ gas at 1000 K and 1 bar"], "adds_to_formation_energy_eV": 2.9}, "unpaired_electrons": {"+2": 0, "0": 0, "-1": 1}, "capture_of_a_carrier": {"charge_before": 0, "captures": "hole", "zero_phonon_line_eV": 4.09, "relaxation_energy_eV": 1.04, "mean_phonon_energy_meV": 47, "huang_rhys_factor": 22.2, "classical_barrier_to_nonradiative_capture_eV": 2.22, "emission_peak_if_radiative_eV": 3.05, "emission_width_at_300_K_eV": 0.61}}, "ground_state": {"method": "r²SCAN", "program": "our DFT code", "energy_above_hull_meV_per_atom": 35, "magnetic_order": "none"}, "repeats": [{"of": "the study of a defect", "report": ["With r²SCAN, our DFT code recomputed the charge states that are stable or nearly so, on VASP's structures, with its own PAW files and elemental energies. The conditions of growth, the permittivity and HSE06's shift of the band edges weren't recomputed. Our DFT code's orbitals weren't examined, so VASP's runs decide which states count, and which of them move with a band edge. VASP's values are in brackets. Counting from the valence-band top, it has (+2/0) at 4.20 eV (4.21 eV); (0/−1) at 4.46 eV (4.35 eV). The defect's formation energy in mid-gap is −0.85 eV (−0.86 eV), and its emission peaks at 3.08 eV (3.05 eV). The band is 0.60 eV wide (0.61 eV) at 300 K, but that keeps the phonons' energy from VASP's forces. The light is that of the transition that was picked from VASP's levels, and its relaxation is 1.00 eV (1.04 eV)."], "run_times": {"this_calculation": ["Our DFT code, r²SCAN single point, 6 runs (1 k-point): from 19 s (59 atoms) to 48 s (59 atoms, spin-polarised, charged cell) on 4 vCPUs (AMD EPYC), summing to 3.1 min.", "pydefect, finite-size charge corrections, 4 runs: 2 to 3 s each on 4 vCPUs (AMD EPYC), summing to 10 s.", "Our DFT code, r²SCAN single point with band energies (12 atoms, 147 k-points, bands at 26 k-points): 18 s on 4 vCPUs (AMD EPYC).", "Together these used 14 vCPU-minutes."]}}], "notes_on_the_results": {"notes": ["Aligned by the mean electrostatic potential, HSE06's valence-band top lies 0.67 eV below r²SCAN's, and its conduction-band bottom 0.64 eV above r²SCAN's, whose gap is 3.84 eV with the supercell's settings. These values leave out spin–orbit coupling, which hardly changes the ground state's gap. Unless it is said below, a deep level stays put while those edges move, so its depth changes by that edge's shift.", "The level (+2/0) takes more than one electron at once (negative U), and there the charge +1 lies 0.12 eV higher.", "At a charge of +2, its 3 nearest Hf (at first 2.04 to 2.20 Å away) move about 0.2 Å outwards. At a charge of 0, its 3 nearest Hf (at first 2.04 to 2.20 Å away) move about 0.05 Å inwards. At a charge of −1, with one unpaired electron and 92% of the atoms' spin on two Ti, its 3 nearest Hf (at first 2.04 to 2.20 Å away) move by up to 0.1 Å outwards and 0.1 Å inwards.", "These energies put the crystal 35 meV per atom above its competing phases of other formulas, so it is taken as level with them, which narrows the chemical potentials' range or fixes them.", "At a charge of 0 the defect can capture a hole from the valence-band top, which frees 4.09 eV. The atoms then move, by 4.9 amu^½ Å in mass-weighted distance, and give 1.04 eV to phonons, so the emission peaks at 3.05 eV. Of that relaxation, 0.38 eV is the correction for the cell's size, mostly for the ions' polarisation beyond it. The motion and its forces are only those within the cell. By the forces that set off that motion, the phonons' mean energy is 47 meV, and so the Huang–Rhys factor is 22. That makes the band 0.52 eV wide at half its height in the cold, and 0.61 eV at 300 K. The two states' parabolas cross 2.2 eV up, which is the classical barrier to capture without light. Any error in HSE06's gap passes into these energies. This capture is at the level (+1/0), 4.09 eV above the valence-band top and 1.07 eV below the conduction-band bottom. That isn't among the levels above, since the state at a charge of +1 misses being stable by 0.12 eV where it comes nearest. In that state, with one unpaired electron and 49% of the atoms' spin on two Hf, its 3 nearest Hf (at first 2.04 to 2.20 Å away) move about 0.1 Å outwards. Stiff modes rule the phonons' mean energy, so the Huang–Rhys factor is a lower bound. The hole is taken from its band's edge, though by this method it first traps itself in this crystal, by 0.51 eV, which would lower the zero-phonon line by as much. In our tests in GaN, this method's emission peaks were 0.15 to 0.9 eV too low.", "With the Fermi level at the valence-band top, the formation energy is 13.05 eV at a charge of −2. By these runs that charge is never stable, and in a larger cell the defect may not keep it.", "O₂ is taken as no richer than at 1000 K and 1 bar, and all else is at 0 K. With the Fermi level less than 3.01 eV above the valence-band top its energy is below zero, so it would form until it had pushed the Fermi level back.", "By this method, the last electron at a charge of −1 is bound hardly more deeply, if at all, than one that traps itself in the perfect crystal, which gains 0.86 eV with its self-interaction avoided. So it may belong or pass to the host, and that charge may not be stable. In such a compound of Ti, HSE06's gap may be too wide as well as too narrow, and the levels' depths err with it. The edges' error also passes into the formation energies of charged states, and of those with a shallow or localised carrier."]}, "run_times": {"this_property": ["Our DFT code, HSE06 single point with band energies (12 atoms, 75 k-points, bands at 5 k-points): 58 s on 16 vCPUs (AMD EPYC).", "Our DFT code, r²SCAN single point with band energies (12 atoms, 147 k-points, bands at 4 k-points): 11 s on 4 vCPUs (AMD EPYC).", "Our DFT code, r²SCAN DFPT Γ-point phonons, permittivity and Born charges with their ground state (12 atoms, 75 k-points, 75-point k-mesh for the density and further k-points of its own for the field's response): 20 s on 16 vCPUs (AMD EPYC).", "Our DFT code, r²SCAN DFPT Γ-point phonons with their ground state (12 atoms, 288 k-points): 49 s on 16 vCPUs (AMD EPYC).", "pydefect, finite-size charge corrections, 15 runs: 2 s each on 4 vCPUs, summing to 30 s.", "Its runs, timed or not, include those on the perfect crystal, and any on an element, but not those behind its hull of competing phases."]}}